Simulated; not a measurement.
{"material": "Mo(110) on PdCoO₂(01−12) (delafossite structure)", "family": "metal films on ceramics with which they would react", "design": {"metal": "Mo(110)", "substrate": "PdCoO2(01-12)"}, "interface": "Mo(110) on PdCoO₂(01−12) (delafossite structure)", "metal_structure": "bcc", "model": "A clean film on a clean face, at 0 K. It is strained to a common cell with at least six of its atoms to a layer, and never to a smaller one or a multiple of that, even where the two lattices match, so it usually meets the face at many different sites. The work of adhesion is the work to part them, or twice the metal's surface energy if that is less. The contact angle follows from it by the Young–Dupré equation.", "method": "r²SCAN+rVV10 with PAW at 450 eV, in the DFT code. The learned potential PET-MAD searched for the face's reconstruction and the film's placing, and DFT relaxed the lowest that it found, with the ceramic's lower half held and the film's outer layers rigid. There is no dipole correction. Each material's crystal and surface energy, and an insulator's band edges, were calculated once beforehand, and aren't among this design's timed runs.", "check_against_measurements": {"summary": "This method failed its check. On 45 pairs that would react, changes in the work of adhesion were 1.3 J/m² from those of liquid drops, mostly read at second hand, where 0.45 was allowed and predicting none gives 0.94. Under half of the large changes had the right sign. The drops' works were divided by 0.78, for temperature. A real drop lies on the products of its reaction, while this film lies on the unreacted crystal. The angle was not scored, and the height and any barrier are unchecked.", "properties": {}}, "known_limit": "There is no Hubbard U, and no spin unless the metal is a magnet, so the oxide's metal ions at the cut face may be poorly described.", "work_of_adhesion_J_per_m2": 3.68, "work_to_part_J_per_m2": 3.68, "work_to_part_before_sides_relax_J_per_m2": 4.1, "work_to_part_by_PET_MAD_J_per_m2": 3.16, "given_back_as_sides_relax_J_per_m2": {"film": 0.08, "ceramic": 0.35}, "contact_angle_degrees": 85, "metal_surface_energy_J_per_m2": 3.37, "ceramic_surface_energy_mean_of_both_faces_J_per_m2": 1.72, "first_layer_above_highest_ceramic_atom_angstrom": 1.68, "first_layer_to_nearest_ceramic_atom": {"Mo–O": {"least_angstrom": 1.98, "mean_angstrom": 2.54, "film_atoms": 10, "film_atoms_near_the_least": 5, "near_means_within_angstrom": 0.35}, "Mo–Co": {"least_angstrom": 2.6, "mean_angstrom": 3.0, "film_atoms": 10, "film_atoms_near_the_least": 6, "near_means_within_angstrom": 0.35}, "Mo–Pd": {"least_angstrom": 2.69, "mean_angstrom": 3.06, "film_atoms": 10, "film_atoms_near_the_least": 6, "near_means_within_angstrom": 0.35}}, "in_the_top_angstrom_of_a_cell_of_the_bare_face": "2 O, 1 Co and 1 Pd", "area_angstrom2": 69.0, "film_principal_strains": [0.0037, -0.0169], "angle_as_laid_between_film_shortest_in_plane_bond_and_face_shortest_repeat_degrees": 43.0, "k_mesh": [4, 3, 1], "crystals": ["PdCoO₂ is indexed in R-3m, with a = 2.814 Å, c = 17.721 Å, as DFT relaxed it. It started from the Materials Project's entry mp-18919, which PET-MAD relaxed first."], "structure_relaxed_by_PET_MAD": {"cell_angstrom": [[2.814, 6.126, 0.0], [-8.441, 6.126, 0.0], [0.0, 0.0, 27.666]], "elements": ["O", "O", "O", "O", "Co", "Co", "Co", "Co", "Pd", "Pd", "Pd", "Pd", "O", "O", "O", "O", "O", "O", "O", "O", "Co", "Co", "Co", "Co", "Pd", "Pd", "Pd", "Pd", "O", "O", "O", "O", "O", "O", "O", "O", "Co", "Co", "Co", "Co", "Pd", "Pd", "Pd", "Pd", "O", "O", "O", "O", "O", "O", "O", "O", "Co", "Co", "Co", "Co", "Pd", "Pd", "Pd", "Pd", "O", "O", "O", "O", "Mo", "Mo", "Mo", "Mo", "Mo", "Mo", "Mo", "Mo", "Mo", "Mo", "Mo", "Mo", "Mo", "Mo", "Mo", "Mo", "Mo", "Mo", "Mo", "Mo", "Mo", "Mo", "Mo", "Mo", "Mo", "Mo", "Mo", "Mo", "Mo", "Mo", "Mo", "Mo", "Mo", "Mo", "Mo", "Mo", "Mo", "Mo", "Mo", "Mo"], "positions_angstrom": [[-5.628, 9.313, 5.5], [-2.814, 9.313, 5.5], [-0.0, 3.186, 5.5], [-2.814, 3.186, 5.5], [-4.221, 10.366, 6.032], [-4.221, 4.24, 6.032], [1.406, 4.24, 6.032], [-1.407, 4.24, 6.032], [-5.628, 7.431, 6.061], [-2.814, 7.431, 6.061], [-0.001, 1.305, 6.061], [-0.001, 7.431, 6.061], [-5.628, 11.585, 6.496], [-5.628, 5.458, 6.496], [-0.0, 5.458, 6.496], [-2.814, 5.458, 6.496], [-4.221, 9.984, 7.834], [-4.221, 3.857, 7.834], [1.407, 3.857, 7.834], [-1.407, 3.857, 7.834], [-5.628, 11.128, 8.335], [-5.628, 5.002, 8.335], [-0.0, 5.002, 8.335], [-2.814, 5.002, 8.335], [-4.221, 8.062, 8.358], [-1.407, 8.062, 8.358], [-7.035, 8.062, 8.358], [-1.407, 1.936, 8.358], [-4.221, 6.143, 8.875], [-1.407, 6.143, 8.875], [-7.034, 6.143, 8.875], [1.407, 6.143, 8.875], [-5.623, 10.654, 10.174], [-5.62, 4.519, 10.175], [0.002, 4.536, 10.178], [-2.809, 4.528, 10.178], [-7.027, 5.664, 10.708], [-4.217, 5.658, 10.722], [1.41, 5.674, 10.702], [-1.408, 5.669, 10.718], [-5.617, 8.717, 10.696], [-2.808, 8.708, 10.702], [0.012, 2.604, 10.688], [-2.813, 2.594, 10.694], [-5.618, 6.798, 11.251], [-2.811, 6.798, 11.284], [0.01, 0.682, 11.204], [-0.002, 6.806, 11.237], [-7.03, 5.174, 12.554], [-4.236, 5.133, 12.554], [1.44, 5.19, 12.555], [-1.394, 5.151, 12.56], [-5.632, 6.241, 13.167], [-2.833, 6.174, 13.208], [0.028, 0.17, 13.118], [0.024, 6.251, 13.158], [-4.181, 9.354, 13.059], [-4.216, 3.182, 13.085], [1.449, 3.278, 13.078], [-1.394, 3.226, 13.057], [-4.251, 7.377, 13.733], [-1.454, 7.29, 13.824], [-7.017, 7.46, 13.565], [-1.384, 1.295, 13.56], [1.733, 11.974, 15.472], [-0.193, 10.193, 15.484], [-2.082, 8.322, 15.54], [-1.372, 12.544, 15.503], [-3.269, 10.72, 15.484], [-2.43, 15.048, 15.51], [-4.432, 13.103, 15.459], [-6.372, 11.277, 15.453], [-5.546, 15.681, 15.549], [1.02, 7.701, 15.473], [0.466, 5.546, 17.664], [1.306, 9.825, 17.684], [-0.677, 7.986, 17.678], [0.175, 12.265, 17.719], [-1.798, 10.434, 17.697], [-3.765, 8.577, 17.676], [-2.925, 12.863, 17.71], [-4.892, 11.024, 17.669], [-4.04, 15.305, 17.671], [-6.021, 13.479, 17.676], [1.731, 11.952, 19.943], [-0.238, 10.114, 19.943], [-2.208, 8.276, 19.943], [-1.364, 12.565, 19.943], [-3.333, 10.727, 19.943], [-2.489, 15.015, 19.943], [-4.459, 13.177, 19.943], [-6.428, 11.34, 19.943], [-5.584, 15.628, 19.943], [0.887, 7.664, 19.943], [0.465, 5.52, 22.166], [1.309, 9.808, 22.166], [-0.66, 7.97, 22.166], [0.184, 12.258, 22.166], [-1.786, 10.42, 22.166], [-3.755, 8.583, 22.166], [-2.911, 12.871, 22.166], [-4.881, 11.033, 22.166], [-4.037, 15.322, 22.166], [-6.006, 13.484, 22.166]]}, "structure_relaxed_by_DFT": {"cell_angstrom": [[2.814, 6.126, 0.0], [-8.441, 6.126, 0.0], [0.0, 0.0, 27.666]], "elements": ["O", "O", "O", "O", "Co", "Co", "Co", "Co", "Pd", "Pd", "Pd", "Pd", "O", "O", "O", "O", "O", "O", "O", "O", "Co", "Co", "Co", "Co", "Pd", "Pd", "Pd", "Pd", "O", "O", "O", "O", "O", "O", "O", "O", "Co", "Co", "Co", "Co", "Pd", "Pd", "Pd", "Pd", "O", "O", "O", "O", "O", "O", "O", "O", "Co", "Co", "Co", "Co", "Pd", "Pd", "Pd", "Pd", "O", "O", "O", "O", "Mo", "Mo", "Mo", "Mo", "Mo", "Mo", "Mo", "Mo", "Mo", "Mo", "Mo", "Mo", "Mo", "Mo", "Mo", "Mo", "Mo", "Mo", "Mo", "Mo", "Mo", "Mo", "Mo", "Mo", "Mo", "Mo", "Mo", "Mo", "Mo", "Mo", "Mo", "Mo", "Mo", "Mo", "Mo", "Mo", "Mo", "Mo", "Mo", "Mo"], "positions_angstrom": [[-5.628, 9.313, 5.5], [-2.814, 9.313, 5.5], [-0.0, 3.186, 5.5], [-2.814, 3.186, 5.5], [-4.221, 10.366, 6.032], [-4.221, 4.24, 6.032], [1.406, 4.24, 6.032], [-1.407, 4.24, 6.032], [-5.628, 7.431, 6.061], [-2.814, 7.431, 6.061], [-0.001, 1.305, 6.061], [-0.001, 7.431, 6.061], [-5.628, 11.585, 6.496], [-5.628, 5.458, 6.496], [-0.0, 5.458, 6.496], [-2.814, 5.458, 6.496], [-4.221, 9.984, 7.834], [-4.221, 3.857, 7.834], [1.407, 3.857, 7.834], [-1.407, 3.857, 7.834], [-5.628, 11.128, 8.335], [-5.628, 5.002, 8.335], [-0.0, 5.002, 8.335], [-2.814, 5.002, 8.335], [-4.221, 8.062, 8.358], [-1.407, 8.062, 8.358], [-7.035, 8.062, 8.358], [-1.407, 1.936, 8.358], [-4.221, 6.143, 8.875], [-1.407, 6.143, 8.875], [-7.034, 6.143, 8.875], [1.407, 6.143, 8.875], [-5.624, 10.642, 10.169], [-5.624, 4.506, 10.167], [0.004, 4.521, 10.173], [-2.811, 4.511, 10.17], [-7.027, 5.654, 10.7], [-4.219, 5.646, 10.706], [1.414, 5.664, 10.697], [-1.406, 5.654, 10.705], [-5.62, 8.708, 10.685], [-2.814, 8.694, 10.682], [0.01, 2.591, 10.682], [-2.817, 2.577, 10.678], [-5.618, 6.79, 11.227], [-2.813, 6.784, 11.255], [0.01, 0.674, 11.192], [-0.006, 6.796, 11.224], [-7.031, 5.156, 12.537], [-4.238, 5.109, 12.521], [1.439, 5.185, 12.543], [-1.388, 5.139, 12.531], [-5.627, 6.243, 13.124], [-2.828, 6.168, 13.15], [0.02, 0.181, 13.102], [0.021, 6.245, 13.118], [-4.179, 9.341, 13.04], [-4.213, 3.165, 13.034], [1.45, 3.273, 13.057], [-1.402, 3.219, 13.024], [-4.223, 7.373, 13.644], [-1.459, 7.308, 13.752], [-7.008, 7.458, 13.523], [-1.411, 1.298, 13.525], [1.7, 12.027, 15.429], [-0.2, 10.244, 15.384], [-2.134, 8.387, 15.488], [-1.392, 12.574, 15.435], [-3.286, 10.749, 15.398], [-2.471, 15.108, 15.464], [-4.457, 13.135, 15.428], [-6.394, 11.312, 15.39], [-5.577, 15.734, 15.446], [0.999, 7.745, 15.448], [0.467, 5.562, 17.619], [1.289, 9.866, 17.641], [-0.677, 8.022, 17.634], [0.177, 12.301, 17.664], [-1.795, 10.471, 17.637], [-3.772, 8.61, 17.639], [-2.932, 12.902, 17.66], [-4.886, 11.051, 17.629], [-4.057, 15.344, 17.643], [-6.028, 13.522, 17.628], [1.726, 11.986, 19.878], [-0.244, 10.148, 19.878], [-2.213, 8.31, 19.878], [-1.369, 12.598, 19.878], [-3.339, 10.76, 19.878], [-2.495, 15.049, 19.878], [-4.464, 13.211, 19.878], [-6.434, 11.373, 19.878], [-5.59, 15.661, 19.878], [0.882, 7.697, 19.878], [0.46, 5.553, 22.101], [1.304, 9.841, 22.101], [-0.666, 8.003, 22.101], [0.178, 12.292, 22.101], [-1.791, 10.454, 22.101], [-3.761, 8.616, 22.101], [-2.917, 12.904, 22.101], [-4.886, 11.066, 22.101], [-4.042, 15.355, 22.101], [-6.012, 13.517, 22.101]]}, "notes_on_the_results": {"warnings": ["The ceramic's top, from which the height is taken, is at its highest O, and 0.20 Å above the bare face's. Of the atoms in its outer 1 Å, 1 of 4 O has risen by 0.20 Å and 3 of 4 Co have risen by 0.11 to 0.14 Å. The rest have kept their heights within 0.1 Å.", "The ceramic itself would cleave for less than the work of adhesion, at 3.44 J/m².", "By PET-MAD's energies of known phases, these two would react, by 0.23 eV an atom. This is their contact before any new phase has grown."]}, "run_times": ["search of a film's placings with PET-MAD (104 atoms): 62 s on 16 vCPUs (AMD EPYC).", "r²SCAN+rVV10 relaxation of a slab, 5 runs (40 to 104 atoms): 30 to 414 s each on 16 vCPUs (AMD EPYC, Intel Xeon)."]}